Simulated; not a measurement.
{"material": "amorphous SiO₂/largely crystalline HfO₂ with an oxide layer of 50% Ba and 50% Nd", "family": "dipole layers between amorphous silica and largely crystalline hafnia", "design": {"dopant": "Ba", "codopant": "Nd", "share": 50}, "added_cations_1e14_per_cm2": {"Ba": 3.63, "Nd": 3.63}, "method": "Learned potentials made this structure. NEP89 quenched the two films, and PET-MAD relaxed them, and then, with every mass set to 25 u, melted the middle of the stack at 5000 K, held it at 3200 K for 4.5 ps, cooled it to 1400 K in 9 ps and then to 100 K, and relaxed it. r²SCAN in our DFT code at 500 eV (PAW, Γ point, dipole correction) then relaxed it for up to 12 steps, towards 0.12 eV/Å. Atoms tagged 0 stayed where the potentials put them, and those tagged 2 moved as one body. The undoped stacks' and crystalline oxides' values were calculated beforehand in our DFT code, with the same PAW files. A threshold shift is the vacuum step of a blank, which is the same stack with a layer of HfO₂, less this stack's. The learned potential is poor for open 4f shells, so it melted La in place of Nd, and only the DFT relaxation tells the two apart. There Nd is trivalent, with its 4f electrons held in the core, so their levels are left out of the gap.", "check_against_measurements": "This method missed its check: for six elements, differences between mean shifts were 0.32 V off, where 0.25 was allowed and predicting no change gives 0.44. That supports a large change's direction, and not its size. The other quantities are unchecked. No measured shift was compared for Ba. No measured shift was compared for Nd.", "limits": "There is no silicon channel, gate metal or fixed charge, and the layer was put at the interface by hand. The potentials have no explicit long-range electrostatics. PET-MAD's energies favour large dipoles more than r²SCAN's do, so it probably exaggerates differences between layers. The slab's free faces can set its gap. The melt's height is fixed by an assumed volume for each oxide, which the added thickness mostly repeats.", "note": "This is one small glass. Its step scatters from glass to glass by 0.6 to 1.2 V, depending on the layer, so only the mean of many is a prediction. A state's shares are as our DFT code divides it among the atoms, and another division would give other shares.", "caution": "Some of these results are doubtful; see the notes after them.", "zero_of_the_shifts": "The blank only adds HfO₂ to HfO₂, which should shift nothing, yet its vacuum step lies 0.26 ± 0.05 V from that of the stack with no layer, for an unknown cause. So the zero of these shifts is unsure by about that much, and those from the blank were mostly more negative than the measured ones.", "threshold_shift_of_all_cells_V": {"mean": -1.04, "standard_error": 0.076, "cells": 128, "mean_from_the_stack_with_no_layer": -0.775}, "r2SCAN": {"vacuum_step_hafnia_less_silica_eV": 0.824, "slab_gap_eV": 3.113, "highest_filled_state_shares": {"O": 0.95, "Si": 0.0, "Hf": 0.05, "Nd": 0.0, "Ba": 0.0}, "lowest_empty_state_shares": {"O": 0.62, "Si": 0.34, "Hf": 0.0, "Nd": 0.0, "Ba": 0.03}, "threshold_shift_V": -2.383, "largest_force_left_eV_per_angstrom": 0.393, "dopants": {"Ba": {"effective_coordination_number": 5.05, "oxygen_bond_angstrom": 2.655, "share_of_its_oxygens_on_Si": 0.5, "share_of_its_oxygens_on_Hf": 0.38}, "Nd": {"effective_coordination_number": 5.96, "oxygen_bond_angstrom": 2.403, "share_of_its_oxygens_on_Si": 0.21, "share_of_its_oxygens_on_Hf": 0.68}}, "Si_O_Si_bridges": 45, "oxygens_on_one_Si": 6, "O_O_bonds": 0}, "structure_from_the_learned_potentials": {"cell_angstrom": [10.5, 10.5, 30.0], "elements": "O O Si O O O O Si Si O O Si O O O Si O O Si Si Si O O Si O O O Si O O Si Si O O O O O Si Si O O O Si Si O O Si O O Si O O O O O O O O O Si O Si Si O O O O Si Si O O Si O Hf O Hf O Hf Hf O O Hf Hf O O O O Hf O O O O O O O Hf O Hf O Hf O Hf O O Hf O O Hf O O O Hf O Hf O O O O O Hf O O O Hf O O O O Hf Hf O Hf Hf Hf O O O Hf O O O O O Hf Nd O Nd Ba O Nd O O O O Ba O O Ba O O Ba Nd", "tags": "011101000101001110010010000011001100010010101110111010100001101011110111112211121121222211222112111112122111222222221111121112121221121222211222111111111111111111", "positions_angstrom": [[2.293, 9.936, 7.459], [6.118, 10.44, 10.956], [5.392, 9.031, 11.417], [2.893, 5.555, 11.066], [10.026, 10.475, 7.664], [9.34, 7.4, 12.253], [7.614, 9.796, 6.355], [3.198, 8.731, 6.865], [0.568, 2.601, 8.932], [4.309, 1.904, 13.639], [9.346, 1.275, 5.567], [5.31, 1.419, 14.976], [1.461, 1.271, 8.94], [9.196, 4.045, 5.699], [5.594, 3.908, 12.905], [6.16, 6.655, 9.912], [6.586, 8.346, 12.451], [6.15, 9.936, 8.511], [1.002, 10.329, 8.359], [6.568, 4.604, 11.856], [3.392, 6.002, 7.741], [3.493, 7.612, 8.018], [7.341, 5.78, 12.734], [0.441, 7.893, 6.064], [5.853, 1.203, 6.549], [0.282, 7.858, 7.706], [1.754, 5.787, 7.807], [6.083, 5.442, 7.006], [7.653, 7.05, 10.436], [6.462, 0.35, 14.606], [0.398, 6.431, 8.516], [9.341, 2.633, 6.488], [5.682, 5.37, 10.771], [3.841, 3.139, 11.076], [2.081, 8.043, 5.792], [0.166, 2.857, 7.39], [4.703, 9.292, 6.383], [3.07, 4.247, 10.102], [6.062, 10.117, 6.895], [10.09, 9.16, 5.483], [3.549, 6.756, 13.581], [6.029, 2.026, 9.01], [2.709, 5.766, 12.706], [9.2, 10.286, 6.259], [1.454, 9.549, 9.833], [1.608, 3.692, 9.606], [2.701, 10.275, 10.839], [9.614, 5.577, 7.921], [9.586, 2.35, 12.583], [4.11, 3.216, 12.723], [9.775, 2.603, 9.943], [6.267, 6.156, 8.449], [3.827, 9.338, 11.754], [4.55, 5.86, 6.54], [9.806, 10.162, 14.226], [10.116, 6.56, 5.553], [7.469, 5.895, 6.233], [5.995, 3.833, 7.01], [8.076, 2.392, 7.468], [5.48, 0.55, 9.553], [6.006, 2.662, 15.771], [9.087, 5.544, 6.344], [9.267, 3.29, 11.352], [3.85, 4.76, 8.711], [3.865, 0.438, 9.788], [9.833, 4.801, 11.573], [5.248, 7.925, 10.231], [10.448, 6.275, 11.638], [6.465, 2.39, 7.492], [7.641, 3.572, 11.25], [0.338, 6.675, 10.106], [7.724, 7.203, 12.049], [6.381, 1.879, 20.289], [10.04, 8.576, 19.161], [4.658, 0.492, 22.507], [8.15, 1.754, 24.086], [6.364, 9.836, 20.777], [1.102, 5.848, 20.313], [4.671, 0.766, 20.38], [6.396, 2.905, 24.515], [2.897, 4.185, 13.264], [8.35, 6.396, 17.181], [9.896, 4.34, 22.984], [1.256, 9.814, 18.869], [4.657, 5.742, 22.502], [9.903, 0.463, 24.46], [1.146, 0.497, 22.503], [4.652, 7.001, 24.083], [2.864, 1.843, 20.701], [9.676, 5.217, 16.352], [9.905, 8.155, 24.513], [8.153, 8.47, 22.7], [4.654, 8.469, 22.695], [6.392, 4.901, 20.805], [2.914, 9.766, 20.864], [4.65, 1.754, 24.086], [4.898, 7.396, 19.274], [4.536, 5.752, 20.38], [8.313, 9.81, 18.925], [8.186, 0.865, 20.188], [4.363, 4.578, 18.768], [1.147, 1.755, 24.085], [4.186, 0.702, 15.9], [1.147, 3.221, 22.694], [1.149, 7.005, 24.08], [10.012, 9.832, 20.855], [4.503, 9.933, 18.855], [2.861, 3.24, 19.211], [6.406, 0.464, 24.458], [4.65, 3.216, 22.691], [2.899, 5.712, 24.445], [9.902, 9.592, 22.987], [8.145, 5.747, 22.503], [2.898, 4.335, 22.981], [8.147, 3.22, 22.696], [1.141, 5.745, 22.5], [9.904, 4.56, 20.851], [2.88, 4.488, 20.892], [6.944, 6.126, 15.929], [2.919, 0.252, 17.317], [2.845, 6.941, 20.676], [2.9, 8.152, 24.511], [1.315, 4.514, 18.798], [2.971, 8.398, 19.274], [6.642, 9.01, 17.02], [6.4, 5.712, 24.459], [1.217, 7.303, 18.795], [6.4, 8.154, 24.517], [6.39, 8.793, 18.934], [6.405, 9.587, 22.989], [8.158, 0.497, 22.505], [1.142, 0.704, 20.368], [8.27, 5.668, 20.381], [6.398, 4.339, 22.986], [8.075, 1.759, 18.238], [9.897, 2.906, 24.513], [2.9, 0.463, 24.454], [8.151, 7.002, 24.087], [2.899, 2.904, 24.511], [4.276, 1.89, 18.529], [9.987, 1.817, 20.123], [1.152, 8.472, 22.689], [9.896, 5.713, 24.455], [2.903, 9.588, 22.986], [6.223, 3.172, 18.161], [1.503, 10.489, 15.994], [8.329, 0.014, 16.195], [8.099, 3.906, 14.737], [9.492, 8.156, 17.174], [10.031, 3.165, 17.939], [8.178, 4.75, 18.542], [1.122, 6.3, 12.738], [7.672, 7.202, 19.122], [1.667, 1.795, 18.301], [9.679, 10.297, 11.757], [3.115, 8.664, 17.188], [9.864, 7.04, 20.454], [1.104, 7.848, 15.786], [9.673, 2.08, 15.858], [1.798, 0.525, 11.915], [5.164, 8.066, 15.243], [0.801, 1.332, 14.397]]}, "structure_after_r2SCAN": {"cell_angstrom": [10.5, 10.5, 30.0], "elements": "O O Si O O O O Si Si O O Si O O O Si O O Si Si Si O O Si O O O Si O O Si Si O O O O O Si Si O O O Si Si O O Si O O Si O O O O O O O O O Si O Si Si O O O O Si Si O O Si O Hf O Hf O Hf Hf O O Hf Hf O O O O Hf O O O O O O O Hf O Hf O Hf O Hf O O Hf O O Hf O O O Hf O Hf O O O O O Hf O O O Hf O O O O Hf Hf O Hf Hf Hf O O O Hf O O O O O Hf Nd O Nd Ba O Nd O O O O Ba O O Ba O O Ba Nd", "tags": "011101000101001110010010000011001100010010101110111010100001101011110111112211121121222211222112111112122111222222221111121112121221121222211222111111111111111111", "positions_angstrom": [[2.293, 9.936, 7.459], [6.041, 10.405, 10.948], [5.298, 8.986, 11.405], [2.891, 5.497, 11.055], [10.026, 10.475, 7.664], [9.314, 7.402, 12.241], [7.614, 9.796, 6.355], [3.198, 8.731, 6.865], [0.568, 2.601, 8.932], [4.5, 1.808, 13.446], [9.346, 1.275, 5.567], [5.687, 1.416, 14.656], [1.461, 1.271, 8.94], [9.196, 4.045, 5.699], [5.486, 4.009, 12.894], [6.155, 6.639, 9.914], [6.542, 8.341, 12.423], [6.15, 9.936, 8.511], [1.002, 10.329, 8.359], [6.544, 4.586, 11.871], [3.392, 6.002, 7.741], [3.493, 7.612, 8.018], [7.316, 5.778, 12.702], [0.441, 7.893, 6.064], [5.853, 1.203, 6.549], [0.282, 7.858, 7.706], [1.754, 5.787, 7.807], [6.083, 5.442, 7.006], [7.633, 7.086, 10.418], [7.068, 0.817, 14.037], [0.398, 6.431, 8.516], [9.341, 2.633, 6.488], [5.724, 5.314, 10.712], [3.89, 3.096, 10.981], [2.081, 8.043, 5.792], [0.166, 2.857, 7.39], [4.703, 9.292, 6.383], [3.075, 4.211, 10.079], [6.062, 10.117, 6.895], [10.09, 9.16, 5.483], [3.462, 6.602, 13.566], [6.029, 2.026, 9.01], [2.636, 5.611, 12.684], [9.2, 10.286, 6.259], [1.48, 9.543, 9.797], [1.601, 3.692, 9.59], [2.671, 10.304, 10.769], [9.614, 5.577, 7.921], [9.688, 2.397, 12.464], [4.121, 3.138, 12.634], [9.716, 2.664, 9.844], [6.267, 6.156, 8.449], [3.74, 9.309, 11.691], [4.55, 5.86, 6.54], [9.971, 10.02, 14.092], [10.116, 6.56, 5.553], [7.469, 5.895, 6.233], [5.995, 3.833, 7.01], [8.076, 2.392, 7.468], [5.453, 0.547, 9.535], [6.114, 2.676, 15.574], [9.087, 5.544, 6.344], [9.254, 3.324, 11.266], [3.85, 4.76, 8.711], [3.855, 0.421, 9.703], [9.705, 4.863, 11.421], [5.197, 7.877, 10.227], [10.398, 6.289, 11.6], [6.465, 2.39, 7.492], [7.604, 3.485, 11.334], [0.359, 6.697, 10.093], [7.708, 7.193, 12.035], [6.683, 1.77, 19.838], [10.368, 8.453, 18.702], [4.976, 0.395, 22.008], [8.468, 1.657, 23.586], [6.698, 9.722, 20.28], [1.429, 5.729, 19.831], [4.979, 0.656, 19.905], [6.714, 2.808, 24.015], [2.82, 4.001, 13.173], [8.76, 6.237, 16.772], [10.214, 4.242, 22.484], [1.535, 9.696, 18.38], [4.976, 5.645, 22.002], [10.221, 0.366, 23.961], [1.465, 0.4, 22.003], [4.97, 6.904, 23.584], [3.191, 1.75, 20.222], [10.029, 5.037, 15.946], [10.224, 8.057, 24.014], [8.472, 8.373, 22.2], [4.973, 8.372, 22.195], [6.699, 4.778, 20.272], [3.215, 9.677, 20.357], [4.969, 1.657, 23.587], [5.2, 7.255, 18.668], [4.848, 5.653, 19.873], [8.623, 9.693, 18.431], [8.501, 0.735, 19.739], [4.67, 4.479, 18.258], [1.466, 1.657, 23.585], [4.9, 0.3, 15.504], [1.465, 3.124, 22.194], [1.467, 6.908, 23.58], [10.298, 9.738, 20.358], [4.835, 9.803, 18.391], [3.176, 3.129, 18.716], [6.725, 0.366, 23.958], [4.968, 3.119, 22.192], [3.218, 5.615, 23.946], [10.221, 9.494, 22.487], [8.464, 5.65, 22.003], [3.217, 4.238, 22.481], [8.466, 3.123, 22.196], [1.46, 5.648, 22.0], [10.236, 4.45, 20.358], [3.214, 4.39, 20.385], [7.268, 5.832, 15.67], [3.428, 0.181, 16.824], [3.185, 6.848, 20.185], [3.218, 8.055, 24.012], [1.63, 4.385, 18.327], [3.251, 8.3, 18.794], [6.916, 8.872, 16.528], [6.719, 5.615, 23.96], [1.529, 7.182, 18.337], [6.718, 8.056, 24.017], [6.705, 8.666, 18.453], [6.724, 9.49, 22.489], [8.476, 0.399, 22.005], [1.461, 0.608, 19.865], [8.601, 5.557, 19.923], [6.717, 4.242, 22.486], [8.36, 1.636, 17.784], [10.216, 2.809, 24.014], [3.218, 0.366, 23.954], [8.47, 6.905, 23.588], [3.217, 2.806, 24.012], [4.6, 1.76, 18.025], [10.289, 1.709, 19.648], [1.47, 8.374, 22.19], [10.215, 5.616, 23.956], [3.221, 9.49, 22.487], [6.559, 3.112, 17.876], [2.143, 10.6, 15.366], [8.638, -0.075, 16.032], [8.329, 3.673, 14.531], [9.806, 8.07, 16.718], [10.356, 3.046, 17.558], [8.543, 4.59, 18.11], [1.058, 6.162, 12.698], [7.99, 7.079, 18.663], [1.983, 1.672, 17.851], [8.573, 10.542, 12.179], [3.374, 8.604, 16.726], [10.184, 6.924, 19.984], [1.339, 8.073, 15.152], [9.984, 1.98, 15.553], [1.928, 0.731, 11.8], [5.237, 7.323, 15.374], [0.947, 1.272, 13.952]]}, "notes_on_the_results": {"known_limit": "Where our DFT code holds a lanthanide's 4f shell in the core, it uses pslibrary's PAW files with an added f projector. That projector was set by agreement with VASP, so a repeat in VASP isn't wholly independent. "}, "run_times": ["melt and quench of 2 cells with the learned potential PET-MAD, 64 runs (162 atoms): 2,136 to 4,537 s each on 4 vCPUs (AMD EPYC, Intel Xeon).", "r²SCAN relaxation in our DFT code, 128 runs (162 atoms): 134 to 1,223 s each on 16 vCPUs (AMD EPYC, Intel Xeon).", "HSE06 single point in our DFT code, 4 runs (162 atoms): 414 to 756 s each on 16 vCPUs (AMD EPYC, Intel Xeon)."]}